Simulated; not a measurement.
{"material": "amorphous SiO₂/largely crystalline HfO₂ with an oxide layer of 50% Na and 50% Tc, at 10.9×10¹⁴ cations/cm²", "family": "thinner and thicker dipole layers between amorphous silica and largely crystalline hafnia", "design": {"dopant": "Na", "codopant": "Tc", "share": 50, "cations": 12}, "added_cations_1e14_per_cm2": {"Na": 5.44, "Tc": 5.44}, "method": "Learned potentials made this structure. NEP89 quenched the two films, and PET-MAD relaxed them, and then, with every mass set to 25 u, melted the middle of the stack at 5000 K, held it at 3200 K for 4.5 ps, cooled it to 1400 K in 9 ps and then to 100 K, and relaxed it. r²SCAN at 500 eV (PAW, Γ point, dipole correction) then relaxed it for up to 12 steps, towards 0.12 eV/Å. Atoms tagged 0 stayed where the potentials put them, and those tagged 2 moved as one body. The undoped stacks' and crystalline oxides' values were calculated beforehand in the DFT code, with the same PAW files. A threshold shift is the vacuum step of a blank, which is the same stack with a layer of HfO₂, less this stack's. In trials with Tc alone, at eight cations a cell, no chain of bonds joined the silica to the hafnia in 8 of 11 cells. The shift of such a cell is that of two separate faces with the oxide between them, and not of a bonded gate stack. The blank's layer has as many cations as this one. What HSE06 adds to the blank is taken from a blank with eight. No cell was tested for whether bonds still join the silica to the hafnia.", "check_against_measurements": "At this dose the method failed its check. With La, Al and Y, mean shifts from the blank were 0.37 V off, where predicting no shift gives 0.29, though the three came out in the measured order. From the stack with no layer, which wasn't the check's zero, they were 0.20 V off. The measured values were interpolated or scaled from other doses, and the other elements and quantities are unchecked at this one. No measured shift was compared for Na. No measured shift was compared for Tc.", "limits": "There is no silicon channel, gate metal or fixed charge, and the layer was put at the interface by hand. The potentials have no explicit long-range electrostatics. PET-MAD's energies favour large dipoles more than r²SCAN's do, so it probably exaggerates differences between layers. The slab's free faces can set its gap. The melt's height is fixed by an assumed volume for each oxide, which the added thickness mostly repeats.", "note": "This is one small glass. Its step scatters from glass to glass by 0.6 to 1.2 V, depending on the layer, so only the mean of many is a prediction. A state's shares are as the DFT code divides it among the atoms, and another division would give other shares.", "zero_of_the_shifts": "The blank only adds HfO₂ to HfO₂, which should shift nothing, yet its vacuum step lies 0.41 ± 0.05 V from that of the stack with no layer, for an unknown cause. So the zero of these shifts is unsure by about that much, and those from the blank were mostly more negative than the measured ones.", "r2SCAN": {"vacuum_step_hafnia_less_silica_eV": 0.427, "slab_gap_eV": 0.29, "highest_filled_state_shares": {"Si": 0.0, "O": 0.94, "Hf": 0.06, "Tc": 0.0, "Na": 0.0}, "lowest_empty_state_shares": {"Si": 0.0, "O": 0.48, "Hf": 0.02, "Tc": 0.5, "Na": 0.01}, "threshold_shift_V": -1.07, "largest_force_left_eV_per_angstrom": 0.486, "dopants": {"Na": {"effective_coordination_number": 4.26, "oxygen_bond_angstrom": 2.331, "share_of_its_oxygens_on_Si": 0.19, "share_of_its_oxygens_on_Hf": 0.41}, "Tc": {"effective_coordination_number": 3.99, "oxygen_bond_angstrom": 1.725, "share_of_its_oxygens_on_Si": 0.08, "share_of_its_oxygens_on_Hf": 0.32}}, "Si_O_Si_bridges": 47, "oxygens_on_one_Si": 3, "O_O_bonds": 0}, "structure_from_the_learned_potentials": {"cell_angstrom": [10.5, 10.5, 33.0], "elements": "Si Si O O Si O Si O Si Si O O O O O O Si O O Si O O Si O O O O O Si O O O O Si O O Si Si O O Si O Si Si O O Si Si O O O O O O Si O O O O O O O Si O O Si O Si Si O O Si O O O O O O Hf O Hf O O O Hf O O O O O O O Hf O O Hf O O O Hf O Hf Hf Hf Hf O Hf O Hf Hf O Hf O O O O O Hf O O Hf Hf O O Hf Hf O O O O O O O O O Hf Hf O O O Hf O Hf Hf O Tc Tc O O Tc O O O O O Na O Na Tc O O Na Tc O Na O Tc O O O Na O O O O O Na O O O", "tags": "010100001110000111011110010011111110011000011100010101100011100111101110222111122111211111221222111121221221211221212112212121111211122211211112111111111111111111111111111111111111", "positions_angstrom": [[4.026, 0.804, 6.436], [7.526, 6.656, 11.646], [7.85, 9.579, 5.59], [8.098, 6.245, 10.169], [6.425, 9.243, 6.347], [7.815, 1.216, 8.804], [9.622, 6.257, 6.265], [5.628, 2.714, 9.083], [4.609, 7.698, 12.175], [2.817, 2.515, 10.968], [1.226, 5.528, 11.974], [0.784, 2.546, 5.745], [5.471, 4.987, 5.796], [0.204, 5.222, 5.564], [9.85, 6.064, 7.884], [6.097, 7.349, 11.577], [7.242, 2.614, 9.347], [1.786, 9.954, 9.847], [6.724, 6.075, 7.857], [7.218, 5.347, 9.152], [10.436, 4.365, 10.02], [3.652, 3.862, 10.567], [0.439, 4.143, 11.552], [9.876, 7.841, 5.918], [8.093, 5.905, 5.755], [4.376, 9.284, 11.878], [2.8, 4.302, 5.684], [1.184, 4.244, 7.757], [8.701, 9.433, 11.691], [7.628, 2.889, 10.897], [1.549, 6.298, 9.458], [2.285, 1.979, 9.548], [7.494, 5.212, 12.466], [4.734, 4.039, 9.374], [5.826, 5.073, 9.968], [3.598, 0.368, 7.969], [8.024, 10.09, 8.713], [1.967, 6.646, 10.991], [4.491, 7.272, 13.686], [4.524, 2.376, 6.28], [1.084, 0.961, 6.048], [5.212, 10.276, 5.963], [9.383, 9.387, 6.16], [7.004, 1.009, 13.473], [9.636, 3.799, 12.431], [3.771, 1.536, 11.788], [1.238, 4.073, 6.146], [2.177, 0.593, 8.758], [4.113, 4.438, 7.937], [7.397, 2.595, 13.328], [6.049, 7.687, 5.949], [3.549, 6.786, 11.242], [2.629, 0.649, 5.567], [8.104, 9.48, 10.194], [8.025, 3.652, 12.273], [6.734, 9.429, 7.95], [9.28, 9.691, 7.765], [1.032, 0.646, 7.636], [7.879, 3.94, 8.637], [1.507, 2.965, 11.801], [1.25, 7.995, 11.497], [10.432, 10.447, 5.466], [4.257, 4.004, 6.379], [7.344, 0.767, 15.092], [8.57, 7.841, 12.202], [1.282, 9.615, 11.358], [10.219, 9.961, 11.632], [0.467, 5.274, 8.778], [3.911, 0.14, 12.689], [7.947, 10.464, 12.674], [2.161, 10.326, 12.489], [6.55, 6.152, 6.262], [5.505, 9.779, 26.722], [7.971, 8.36, 25.379], [2.956, 9.902, 26.835], [1.406, 4.662, 21.208], [0.089, 0.394, 18.34], [0.158, 1.142, 24.813], [0.517, 4.931, 19.396], [10.478, 9.93, 26.878], [9.807, 1.356, 26.525], [4.094, 6.529, 22.935], [0.212, 8.215, 24.793], [9.152, 2.688, 19.37], [9.574, 4.693, 26.392], [6.785, 1.224, 21.063], [9.312, 9.983, 22.947], [1.314, 8.558, 21.164], [6.623, 2.976, 22.87], [0.237, 4.807, 24.746], [3.067, 6.56, 26.763], [7.995, 4.508, 25.208], [5.242, 1.356, 22.62], [0.57, 3.019, 26.671], [8.44, 6.386, 26.853], [6.727, 9.964, 25.152], [9.145, 8.236, 21.026], [7.412, 5.957, 16.336], [5.418, 4.929, 24.759], [2.712, 6.476, 21.294], [5.535, 1.304, 24.916], [5.19, 8.171, 22.675], [4.21, 8.242, 26.273], [1.9, 3.015, 25.146], [7.864, 9.924, 21.454], [2.723, 8.269, 24.859], [1.612, 9.966, 25.228], [9.349, 2.976, 22.457], [4.262, 1.056, 26.526], [0.054, 1.229, 22.722], [9.428, 5.107, 20.74], [9.632, 8.035, 26.43], [0.38, 6.445, 26.734], [5.493, 8.258, 24.693], [2.8, 4.807, 24.918], [6.664, 10.121, 23.113], [5.788, 1.746, 27.534], [5.2, 4.709, 22.628], [1.38, 6.533, 22.978], [8.658, 2.965, 27.234], [6.936, 6.334, 25.335], [0.046, 4.725, 22.648], [8.046, 0.876, 25.804], [1.224, 2.888, 23.203], [4.33, 4.943, 26.427], [7.908, 6.528, 21.448], [5.201, 0.416, 16.795], [4.151, 9.993, 23.054], [1.553, 6.532, 19.493], [3.486, 3.02, 26.596], [1.397, 10.109, 23.171], [9.344, 6.466, 22.91], [2.41, 9.565, 16.754], [5.558, 6.772, 26.709], [2.74, 1.151, 25.004], [1.693, 6.47, 25.164], [7.757, 3.019, 21.25], [6.653, 8.248, 21.286], [6.018, 4.298, 27.213], [4.144, 2.99, 22.881], [2.784, 9.977, 21.607], [9.657, 5.123, 17.768], [10.483, 8.249, 22.597], [6.847, 2.813, 26.294], [2.809, 3.996, 14.993], [6.368, 1.602, 16.419], [7.659, 8.256, 18.215], [7.626, 9.688, 19.188], [1.354, 8.37, 14.547], [2.002, 9.833, 15.125], [6.384, 8.392, 17.096], [1.167, 2.87, 19.207], [1.98, 4.731, 17.602], [5.525, 2.961, 15.9], [6.715, 6.481, 23.148], [0.454, 8.434, 19.076], [8.25, 3.41, 15.909], [5.164, 8.701, 15.242], [8.79, 4.985, 16.236], [6.792, 4.782, 21.106], [3.822, 8.298, 21.061], [3.933, 0.75, 18.641], [2.062, 3.449, 16.437], [3.605, 10.326, 14.377], [2.812, 2.959, 21.104], [4.018, 5.038, 20.972], [10.496, 1.547, 19.556], [9.172, 8.22, 17.425], [7.122, 1.918, 17.885], [9.388, 0.842, 20.914], [10.499, 7.014, 13.409], [2.913, 2.092, 17.051], [3.992, 0.936, 20.919], [1.252, 1.066, 20.966], [5.489, 0.646, 13.215], [0.821, 0.515, 15.075], [4.057, 5.106, 13.569], [0.467, 3.013, 16.095], [9.742, 5.569, 14.941], [7.515, 6.842, 19.182]]}, "structure_after_r2SCAN": {"cell_angstrom": [10.5, 10.5, 33.0], "elements": "Si Si O O Si O Si O Si Si O O O O O O Si O O Si O O Si O O O O O Si O O O O Si O O Si Si O O Si O Si Si O O Si Si O O O O O O Si O O O O O O O Si O O Si O Si Si O O Si O O O O O O Hf O Hf O O O Hf O O O O O O O Hf O O Hf O O O Hf O Hf Hf Hf Hf O Hf O Hf Hf O Hf O O O O O Hf O O Hf Hf O O Hf Hf O O O O O O O O O Hf Hf O O O Hf O Hf Hf O Tc Tc O O Tc O O O O O Na O Na Tc O O Na Tc O Na O Tc O O O Na O O O O O Na O O O", "tags": "010100001110000111011110010011111110011000011100010101100011100111101110222111122111211111221222111121221221211221212112212121111211122211211112111111111111111111111111111111111111", "positions_angstrom": [[4.026, 0.804, 6.436], [7.471, 6.64, 11.699], [7.85, 9.579, 5.59], [8.028, 6.274, 10.203], [6.425, 9.243, 6.347], [7.815, 1.216, 8.804], [9.622, 6.257, 6.265], [5.628, 2.714, 9.083], [4.533, 7.673, 12.315], [2.79, 2.534, 10.949], [1.137, 5.535, 11.988], [0.784, 2.546, 5.745], [5.471, 4.987, 5.796], [0.204, 5.222, 5.564], [9.85, 6.064, 7.884], [6.029, 7.299, 11.742], [7.235, 2.607, 9.37], [1.794, 9.915, 9.802], [6.724, 6.075, 7.857], [7.187, 5.359, 9.173], [10.414, 4.359, 10.008], [3.611, 3.866, 10.522], [0.406, 4.137, 11.545], [9.876, 7.841, 5.918], [8.093, 5.905, 5.755], [4.305, 9.258, 11.948], [2.8, 4.302, 5.684], [1.184, 4.244, 7.757], [8.648, 9.422, 11.7], [7.58, 2.846, 10.935], [1.557, 6.272, 9.484], [2.24, 1.974, 9.545], [7.479, 5.179, 12.491], [4.723, 4.034, 9.373], [5.792, 5.085, 9.969], [3.598, 0.368, 7.969], [8.024, 10.09, 8.713], [1.938, 6.626, 11.033], [4.409, 7.373, 13.858], [4.524, 2.376, 6.28], [1.084, 0.961, 6.048], [5.212, 10.276, 5.963], [9.383, 9.387, 6.16], [6.99, 0.99, 13.519], [9.614, 3.773, 12.424], [3.756, 1.528, 11.719], [1.238, 4.073, 6.146], [2.177, 0.593, 8.758], [4.113, 4.438, 7.937], [7.434, 2.562, 13.383], [6.049, 7.687, 5.949], [3.496, 6.79, 11.352], [2.629, 0.649, 5.567], [8.008, 9.502, 10.214], [8.007, 3.618, 12.296], [6.734, 9.429, 7.95], [9.28, 9.691, 7.765], [1.032, 0.646, 7.636], [7.872, 3.951, 8.692], [1.486, 2.97, 11.788], [1.194, 7.985, 11.478], [10.432, 10.447, 5.466], [4.257, 4.004, 6.379], [7.125, 0.816, 15.196], [8.528, 7.835, 12.212], [1.208, 9.587, 11.28], [10.153, 9.964, 11.509], [0.467, 5.274, 8.778], [3.913, 0.181, 12.657], [7.964, 10.426, 12.776], [2.064, 10.36, 12.398], [6.55, 6.152, 6.262], [4.94, 10.3, 26.897], [7.405, 8.881, 25.554], [2.39, 10.424, 27.01], [0.911, 5.194, 21.319], [-0.68, 0.928, 18.571], [-0.416, 1.689, 24.981], [0.047, 5.581, 19.553], [9.913, 10.451, 27.053], [9.241, 1.877, 26.7], [3.542, 7.033, 23.125], [-0.355, 8.736, 24.959], [8.41, 3.179, 19.456], [9.008, 5.214, 26.567], [6.054, 1.695, 21.169], [8.746, 10.509, 23.09], [0.749, 9.1, 21.355], [6.093, 3.379, 23.11], [-0.322, 5.328, 24.901], [2.501, 7.081, 26.938], [7.429, 5.029, 25.383], [4.622, 1.866, 22.865], [0.005, 3.54, 26.847], [7.874, 6.906, 27.028], [6.161, 10.485, 25.327], [8.576, 8.788, 21.178], [6.945, 5.84, 16.186], [4.869, 5.44, 24.93], [2.211, 6.995, 21.481], [4.969, 1.825, 25.091], [4.649, 8.676, 22.86], [3.644, 8.763, 26.448], [1.334, 3.536, 25.321], [7.281, 10.427, 21.627], [2.157, 8.79, 25.034], [1.046, 10.487, 25.404], [8.807, 3.61, 22.656], [3.696, 1.577, 26.701], [-0.541, 1.802, 22.913], [8.976, 5.771, 20.829], [9.066, 8.556, 26.605], [-0.186, 6.966, 26.909], [4.934, 8.774, 24.871], [2.235, 5.328, 25.093], [6.097, 10.625, 23.275], [5.222, 2.267, 27.709], [4.682, 5.236, 22.813], [0.837, 7.056, 23.133], [8.092, 3.486, 27.409], [6.37, 6.855, 25.51], [-0.465, 5.291, 22.797], [7.48, 1.396, 25.979], [0.692, 3.404, 23.336], [3.764, 5.464, 26.602], [7.375, 7.033, 21.608], [4.71, 0.632, 16.631], [3.578, 10.489, 23.251], [1.079, 7.165, 19.651], [2.92, 3.541, 26.772], [0.823, 10.678, 23.335], [8.79, 6.996, 23.073], [1.773, 10.353, 16.298], [4.993, 7.293, 26.885], [2.174, 1.672, 25.18], [1.128, 6.991, 25.34], [7.181, 3.414, 21.503], [6.095, 8.746, 21.443], [5.452, 4.82, 27.389], [3.601, 3.547, 23.081], [2.226, 10.479, 21.799], [9.226, 5.47, 17.824], [9.917, 8.786, 22.767], [6.282, 3.334, 26.469], [2.956, 4.608, 15.559], [5.964, 1.712, 16.306], [7.196, 8.668, 18.357], [6.987, 10.126, 19.279], [0.733, 8.92, 14.278], [1.542, 10.39, 14.618], [6.093, 8.659, 17.062], [0.47, 3.416, 19.276], [1.609, 5.287, 17.908], [5.358, 3.058, 15.493], [6.157, 6.999, 23.304], [-0.021, 9.088, 19.273], [8.224, 3.412, 16.135], [4.52, 8.94, 15.447], [8.471, 5.076, 16.291], [6.326, 5.23, 21.326], [3.282, 8.818, 21.256], [4.629, 1.582, 19.339], [2.133, 3.957, 16.914], [3.397, 10.612, 14.271], [2.281, 3.502, 21.272], [3.534, 5.571, 21.136], [9.815, 2.163, 19.718], [8.782, 8.605, 17.748], [6.52, 2.155, 17.835], [8.621, 1.593, 21.187], [10.476, 6.972, 13.491], [3.202, 2.921, 17.793], [3.326, 1.513, 21.182], [0.501, 1.552, 21.053], [5.488, 0.649, 13.17], [0.547, 1.2, 14.292], [4.923, 5.474, 14.91], [0.759, 3.132, 16.356], [9.452, 5.638, 15.014], [6.937, 7.284, 19.336]]}, "run_times": ["melt and quench of 2 cells with the learned potential PET-MAD, 64 runs (180 atoms): 3,535 to 6,091 s each on 4 vCPUs (AMD EPYC).", "r²SCAN relaxation, 128 runs (180 atoms): 208 to 1,401 s each on 16 vCPUs (AMD EPYC, Intel Xeon).", "HSE06 single point (180 atoms): 2,008 s on 16 vCPUs (AMD EPYC)."]}